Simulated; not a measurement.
{"formula": "Tl3Bi2NpTe6", "space_group": "C2/m", "property": "effective masses", "method": {"name": "r²SCAN+rVV10 without spin–orbit coupling or phonons, as the bare bands' conductivity masses, averaged over each edge's carriers at 300 K", "program": "The DFT code and BoltzTraP2 26.3.1", "known_error": "We have no test on magnets or on f bands, whose masses depend strongly on the functional."}, "notes": ["A carrier's mass is the harmonic mean over directions.", "The distance to the next band is the least at one k-point, among the states within 0.1 eV of the edge.", "The moments are held in their order, which a real crystal may have lost at 300 K. Another order, even of nearly the same energy, can halve or double a heavy mass.", "In reality an actinide's 5f bands are much changed by spin–orbit coupling and by correlation, which are left out, so the figures for any edge that is made of them are only a rough guide.", "The remaining notes are on the crystal's structure and ground state.", "A partly filled 5f shell has several states in r²SCAN, and a calculation can end in one that is up to 0.1 eV per atom above the lowest, with another gap and another ranking of the magnetic orders.", "The ground state's moments on neptunium are the spins alone, without the orbital moments that spin–orbit coupling brings. The real moments on neptunium, and their order, may be quite different, or they may vanish.", "The ground state's band edges weren't searched for again with spin–orbit coupling, so its gap with that may be too wide. The ground state's two gaps alone don't show whether spin–orbit coupling has inverted the bands.", "With moments on an open 5f shell, the gap in r²SCAN+rVV10 was typically one to two thirds of HSE06's in our tests, both without spin–orbit coupling, which may narrow them.", "With spin–orbit coupling a gap in r²SCAN+rVV10 is usually too narrow, unless the bands are inverted, so it needn't be nearer the real one than the gap without.", "r²SCAN+rVV10 can choose the wrong magnetic order, or give one to a crystal that really has none."], "caution": "Some of these results are doubtful; see the notes after them.", "values": {"electron_mass_mₑ": 0.24, "electron_masses_by_direction_mₑ": {"at 12° from [10−1]": 0.11, "along b": 0.46, "at 16° from [101]": 0.64}, "electron_density_of_states_mass_mₑ": 0.3, "effective_density_of_conduction_states_at_300_K_per_cm3": 4.2e+18, "distance_to_the_next_conduction_band_of_its_spin_eV": 0.28, "hole_mass_mₑ": 0.85, "hole_masses_by_direction_mₑ": {"at 8° from c": 0.57, "at 8° from the normal to the bc plane": 0.91, "along b": 1.5}, "hole_density_of_states_mass_mₑ": 1.3, "effective_density_of_valence_states_at_300_K_per_cm3": 3.6e+19, "distance_to_the_next_valence_band_of_its_spin_eV": 0.32}, "structure": {"cell": {"a": 7.819, "b": 13.542, "c": 8.391, "beta": 108.13}, "sites": [["Tl", "2a", 0, 0, 0], ["Tl", "4g", 0, 0.3345, 0], ["Bi", "4h", 0, 0.1663, 0.5], ["Np", "2d", 0, 0.5, 0.5], ["Te", "4i", 0.2396, 0, 0.7223], ["Te", "8j", 0.2423, 0.3328, 0.7246]], "relaxed_in": "r²SCAN+rVV10", "starting_structure": "a calculated one from the Alexandria database"}, "ground_state": {"method": "r²SCAN+rVV10", "program": "dft", "energy_above_hull_meV_per_atom": 8, "magnetic_order": "antiferromagnetic", "kind_of_order_is_decided_in_this_method": false}, "notes_on_the_results": {"notes": ["Spin–orbit coupling, which is left out, takes much of r²SCAN+rVV10's gap, so the real masses may be far from these, and even several times lighter.", "The magnetic cell is twice as large as the crystal's primitive cell. That folds the bands, so the next band can be the same one, brought from another wavevector.", "The remaining notes are on the crystal's structure and ground state.", "Its orders lie further apart than couplings of spins could put them, mostly by their fillings of the 5f orbitals, so the order is in doubt."]}, "run_times": {"this_property": ["r²SCAN+rVV10 single point with band energies, with its SCF unconverged, 6 runs (24 atoms, 60 k-points, spin-polarised): from 8.9 min (bands at 1 k-point) to 21 min (bands at 281 k-points) on 16 vCPUs (Intel Xeon), summing to 79 min.", "r²SCAN+rVV10 single point with band energies, 6 runs (24 atoms, 60 k-points, spin-polarised): from 5.5 min (bands at 1 k-point) to 15 min (bands at 281 k-points) on 16 vCPUs (Intel Xeon), summing to 64 min.", "r²SCAN+rVV10 single point with band energies (24 atoms, 60 k-points, bands at 320 k-points, spin-polarised): 17 min on 32 vCPUs (Intel Xeon).", "BoltzTraP2, band interpolation and Boltzmann transport (24 atoms, 14 bands, 720 irreducible k-points): 27 s on 4 vCPUs (AMD EPYC).", "Together these used 47 vCPU-hours."]}}